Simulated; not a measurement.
{"formula": "Ag2NiPdF6", "space_group": "P-1", "property": "band gap and magnetic moments under pressure", "method": {"name": "r²SCAN+U (U = 2.4 eV on Ni), from cells of slightly less and more volume with the shape and atoms relaxed, at 0 K", "program": "dft", "known_error": "In our tests of r²SCAN on nine mostly stiff crystals without moments, the gap's dE/d ln V was on average 1.0 eV from the measured one and its dE/dP 7 meV per GPa, though a soft crystal's error per GPa can be many times that, and those tests say nothing of a magnet's slopes."}, "notes": ["The remaining notes are on the crystal's structure and ground state.", "In our tests on five chlorides and bromides, the gap in r²SCAN with a U was up to 1.5 eV too narrow. We have tested no fluoride, whose gap may be several eV too narrow.", "r²SCAN+U can choose the wrong magnetic order, or give one to a crystal that really has none."], "caution": "Some of these results are doubtful; see the notes after them.", "structure": {"cell": {"a": 5.947, "b": 6.511, "c": 7.319, "alpha": 85.77, "beta": 83.37, "gamma": 72.38}, "sites": [["Ag", "2i", 0.0125, 0.5504, 0.2374], ["Ag", "2i", 0.4332, 0.0872, 0.246], ["Ni", "1a", 0, 0, 0], ["Ni", "1h", 0.5, 0.5, 0.5], ["Pd", "1b", 0, 0, 0.5], ["Pd", "1e", 0.5, 0.5, 0], ["F", "2i", 0.1166, 0.2407, 0.0397], ["F", "2i", 0.1255, 0.0335, 0.7324], ["F", "2i", 0.2542, 0.3677, 0.4625], ["F", "2i", 0.309, 0.7963, 0.4224], ["F", "2i", 0.3364, 0.8114, 0.042], ["F", "2i", 0.3613, 0.5436, 0.7631]], "relaxed_in": "r²SCAN+U (U = 2.4 eV on Ni)", "starting_structure": "a calculated one from the Alexandria database"}, "values": {"gap_slope_with_pressure_meV_per_GPa": null, "gap_slope_with_log_volume_eV": null, "least_direct_gap_slope_with_log_volume_eV": null, "log_moment_slope_with_log_volume": -0.04, "hydrostatic_bulk_modulus_GPa": 51.4}, "ground_state": {"method": "r²SCAN+U", "program": "dft", "energy_above_hull_meV_per_atom": 30, "band_gap_eV": 1.3, "magnetic_order": "ferromagnetic", "kind_of_order_is_decided_in_this_method": false}, "notes_on_the_results": {"notes": ["With 2% less and more volume (steps of 0.02 in ln V), and the shape and atoms relaxed, in the same magnetic order, the pressure changes by +1.07 and −0.98 GPa, which is a bulk modulus of 51.4 GPa. Each 1% of volume changes a by 0.70%, b by 0.29% and c by 0.15%, and the angles too.", "The r²SCAN+U gap changes by −57 meV when squeezed and by +65 meV when stretched. Those make no single slope. The squeezed side alone gives a dE/d ln V of 2.83 eV and the stretched side 3.26, and neither counts as a result.", "The least direct gap changes by −58 meV when squeezed and by +72 meV when stretched. Those make no single slope. The squeezed side alone gives a dE/d ln V of 2.90 eV and the stretched side 3.60, and neither counts as a result.", "The integral of the spin density's size, which is 0.21 μB per atom, changes by +0.09% when squeezed and by −0.07% when stretched, so d ln m/d ln V is −0.04. The net moment doesn't change.", "The remaining notes are on the crystal's structure and ground state.", "The magnetic order is undecided, since the lowest states are too close to rank with confidence."]}, "run_times": {"this_property": ["r²SCAN+U relaxation in a fixed cell, 11 runs (20 atoms, 160 k-points, spin-polarised): from 45 s (3 steps) to 2.6 min (5 steps) on 16 vCPUs, summing to 20 min.", "r²SCAN+U single point with band energies, 3 runs (20 atoms, 160 k-points, bands at 69 k-points, spin-polarised): 30 to 44 s each on 16 vCPUs (AMD EPYC), summing to 1.8 min.", "Together these used 5.8 vCPU-hours."]}}